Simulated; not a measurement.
{"formula": "In2Se3", "space_group": "Imm2", "property": "Raman spectrum", "method": {"name": "harmonic modes at Γ, from force constants by displacements in r²SCAN+rVV10, and Born charges and Raman tensors by perturbation theory in r²SCAN, with Placzek's formula for a powder's areas at 532 nm and 300 K, off resonance", "program": "The DFT code, with our own scripts for the modes, their symmetries and their areas", "known_error": "In our tests on 40 insulators, half of 110 measured Raman lines were met within 1.4%, and nine in ten within 7%."}, "notes": ["Strongest means of largest area. Widths aren't calculated, and a narrow line may stand taller.", "Only a few kinds of bond are examined in naming a mode's motion, so it may also stretch others."], "caution": "Some of these results are doubtful; see the notes after them.", "structure": {"cell": {"a": 4.084, "b": 12.31, "c": 5.777}, "sites": [["In", "4d", 0, 0.1584, 0], ["Se", "2a", 0, 0, 0.2767], ["Se", "4d", 0, 0.3473, 0.2102]], "relaxed_in": "r²SCAN+rVV10", "starting_structure": "a guess, made by putting other elements into another crystal's structure, and relaxing or resizing it with learned potentials"}, "values": {"lines_allowed_by_symmetry": 12, "strongest_line_cm-1": null, "strongest_line_percent_of_area": null, "strongest_line_efficiency_1e-9_per_cm_per_sr": null, "total_efficiency_1e-9_per_cm_per_sr": null, "lines": [{"frequency_cm-1": 32, "symmetry": "B1", "area_percent_of_strongest": null, "kinetic_energy_and_motion": "Se 87%"}, {"frequency_cm-1": 57, "symmetry": "A2", "area_percent_of_strongest": null, "kinetic_energy_and_motion": "In 73%, Se 27%"}, {"frequency_cm-1": 82, "symmetry": "B2", "area_percent_of_strongest": null, "kinetic_energy_and_motion": "In 50%, Se 50%"}, {"frequency_cm-1": 92, "symmetry": "A1", "area_percent_of_strongest": null, "kinetic_energy_and_motion": "In 64%, Se 36%"}, {"frequency_cm-1": 136, "symmetry": "A1", "area_percent_of_strongest": null, "kinetic_energy_and_motion": "Se 94%"}, {"frequency_cm-1": 173, "symmetry": "B1", "area_percent_of_strongest": null, "kinetic_energy_and_motion": "Se 62%, In 38%; stretches In–Se"}, {"frequency_cm-1": 180, "symmetry": "A2", "area_percent_of_strongest": null, "kinetic_energy_and_motion": "Se 73%, In 27%; stretches In–Se"}, {"frequency_cm-1": 183, "symmetry": "B2", "area_percent_of_strongest": null, "kinetic_energy_and_motion": "Se 77%, In 23%"}, {"frequency_cm-1": 191, "symmetry": "B2", "area_percent_of_strongest": null, "kinetic_energy_and_motion": "Se 61%, In 39%; stretches In–Se"}, {"frequency_cm-1": 201, "symmetry": "A1", "area_percent_of_strongest": null, "kinetic_energy_and_motion": "Se 65%, In 35%; stretches In–Se"}, {"frequency_cm-1": 233, "symmetry": "B2", "area_percent_of_strongest": null, "kinetic_energy_and_motion": "Se 62%, In 38%; stretches In–Se"}, {"frequency_cm-1": 234, "symmetry": "A1", "area_percent_of_strongest": null, "kinetic_energy_and_motion": "Se 54%, In 46%; stretches In–Se"}], "optical_modes_by_where_symmetry_allows_them": {"Raman": "2A2", "Raman and infrared": "4A1 + 2B1 + 4B2"}, "mean_electronic_permittivity": 7.04}, "measured": ["Measured on In2Se3 (phase not stated): electronic permittivity 9.53."], "ground_state": {"method": "r²SCAN+rVV10", "program": "dft", "energy_above_hull_meV_per_atom": 14, "magnetic_order": "none"}, "notes_on_the_results": {"notes": ["In r²SCAN+rVV10 the least direct gap is only 0.70 eV, just under our limit of 0.7 eV, below which a response of third order depends strongly on the gap, and may not be converged. So the lines' areas are unsettled, and nothing that rests on them counts as a value.", "Its lines under 50 cm⁻¹ aren't counted among the strongest, in the shares or in the efficiencies. They lie close to the laser's own line, and their areas go nearly as the inverse square of an unsure frequency. As calculated, and in percent of the strongest line above 50 cm⁻¹, the area is 66 at 32 cm⁻¹.", "By the unsettled areas, the line of largest area above 50 cm⁻¹, at 136 cm⁻¹ and of symmetry A1, has an efficiency of 9717 × 10⁻⁹ per cm and steradian, and 67% of the area of all the transverse lines above 50 cm⁻¹. Together, they have 14562 × 10⁻⁹ per cm and steradian.", "In the vibration at 136 cm⁻¹, with the largest move of an atom taken as 0.1 Å, the first-order changes of length include +0.03 to +0.05 Å for In–Se (2.52 to 2.64 Å long, and changing most at 2.62).", "For the three strongest lines above 50 cm⁻¹ by the unsettled areas, the sites with at least 15% of the kinetic energy are: Se2 (73%) and Se1 (22%) in the A1 line at 136 cm⁻¹; Se1 (47%) and In (46%) in the A1 line at 234 cm⁻¹; In (50%) and Se2 (38%) in the B2 line at 82 cm⁻¹. An element's sites are numbered in the structure's order.", "With a least direct gap of only 0.70 eV in r²SCAN+rVV10, the Raman strengths are rough, and in our test a gap of 1.2 eV gave ZnO the wrong strongest line. They grow fast as a gap narrows, so any error in the gap shows in them, and a laser of 2.33 eV that is near the real gap, or above it, gives other strengths, by resonance.", "Polar modes are given at their transverse frequencies, with only the Raman area that is scattered within about 15 cm⁻¹ of those. Their longitudinal and oblique waves scatter at other frequencies, up to 255 cm⁻¹, and are left out of the lines, the total and the shares.", "A separate calculation of its harmonic spectrum, by frozen waves, found no imaginary mode at its own wavevectors.", "The remaining notes are on the crystal's structure and ground state.", "The crystal lies 14 meV per atom above another structure of this formula, one built by analogy with a form of In₂S₃, in space group I4_1/amd.", "Another structure of this formula, a measured one (COD 2106380) in space group P6_1, lies 10 meV per atom below the crystal.", "At its size, the gap in r²SCAN+rVV10 is typically 20 to 40% too narrow, by our tests, and can be under half the real one."]}, "run_times": {"this_property": ["r²SCAN+rVV10 finite-difference Γ-point phonons with their ground state (5 atoms, 243 k-points): 37 s on 16 vCPUs (AMD EPYC).", "r²SCAN DFPT permittivity and Born charges with their ground state (5 atoms, 243 k-points, further k-points of its own for the field's response): 41 s on 16 vCPUs (AMD EPYC).", "r²SCAN DFPT Raman tensors and χ⁽²⁾ with their ground state (5 atoms, 72 k-points, 576-point k-mesh for the density and further k-points of its own for the field's response): 3.2 min on 16 vCPUs (AMD EPYC).", "Together these used 72 vCPU-minutes."]}}